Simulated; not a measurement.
{"formula": "Sr2Pd4PtSb3", "space_group": "P-4m2", "property": "relaxed structure and formation energy", "method": {"name": "r²SCAN", "program": "our DFT code", "known_error": "On compounds other than oxides and halides in our tests, it missed measured formation enthalpies by 0.06 eV per atom and volumes by 1.6% on average. Its competing phases and elements may have used any of our builds. Put on one zero, their energies agreed within 0.13 meV per atom in nine of ten, but about one magnetic run in fifty ended in another state."}, "notes": ["A learned potential took the relaxation's first steps, and DFT finished it. No distortion of lower symmetry was looked for, except any that an order of spins or orbitals brings, so the crystal may be unstable against one.", "The values with spin–orbit coupling rest on a further run, with no atom moved. All the others leave it out. In our tests on six compounds, our DFT code and VASP differed by 0.01 eV per atom on average in the coupling's effect on the formation energy.", "The hull is built from a list of measured and predicted phases of these elements, in the same method. Most of those were relaxed by a learned potential and then loosely by DFT, which in a few left the potential's cell as it was.", "In our tests the cohesive energies of 22 transition metals missed by 0.4 eV per atom on average, and a compound carries its elements' errors in proportion.", "The states at the Fermi level are averaged over about 0.1 eV.", "A label such as Pd1 counts that element's sites, in the structure's order.", "The formation energy is relative to fcc Sr (ferromagnetic in r²SCAN, unlike the real metal; the moments lower that metal by about 8 meV per Sr atom), fcc Pd (ferromagnetic in r²SCAN, unlike the real metal; the moments lower that metal by about 10 meV per Pd atom), fcc Pt and rhombohedral Sb.", "Our list of phases has no other structure of this formula, so none was compared."], "structure": {"cell": {"a": 4.503, "c": 10.995}, "sites": [["Sr", "2g", 0, 0.5, 0.2604], ["Pd", "1a", 0, 0, 0], ["Pd", "1b", 0.5, 0.5, 0], ["Pd", "2g", 0, 0.5, 0.6347], ["Pt", "1c", 0.5, 0.5, 0.5], ["Sb", "1d", 0, 0, 0.5], ["Sb", "2g", 0, 0.5, 0.8705]], "relaxed_in": "r²SCAN", "before_relaxation": {"source": "a calculated one from the Alexandria database", "space_group": "P-4m2", "cell": {"a": 4.524, "c": 11.118}, "sites": [["Sr", "2g", 0, 0.5, 0.2605], ["Pd", "1a", 0, 0, 0], ["Pd", "1b", 0.5, 0.5, 0], ["Pd", "2g", 0, 0.5, 0.637], ["Pt", "1c", 0.5, 0.5, 0.5], ["Sb", "1d", 0, 0, 0.5], ["Sb", "2g", 0, 0.5, 0.8711]]}}, "values": {"formation_energy_eV_per_atom": -0.751, "energy_above_hull_meV_per_atom": 68, "cohesive_energy_eV_per_atom": 4.08, "band_gap_eV": 0.0, "states_at_fermi_level_per_eV_per_atom": 0.52, "unenhanced_sommerfeld_coefficient_mJ_per_K2_per_mol_of_atoms": 1.23, "density_g_per_cm3": 8.65, "volume_Å3_per_atom": 22.3, "magnetic_order": "none", "formation_energy_with_spin_orbit_eV_per_atom": -0.738, "band_gap_with_spin_orbit_eV": 0.0, "states_at_fermi_level_with_spin_orbit_per_eV_per_atom": 0.54, "dimensions_of_bonding": 3, "is_polar": false, "nearest_neighbours_Å": {"Pd–Sb": 2.59, "Pd–Pt": 2.69, "Sr–Pd": 3.39}, "neighbours": {"Sr": "8 Pd (4 at 3.39 and 4 at 3.64 Å), 2 Pt at 3.47 Å and 6 Sb (2 at 3.47 and 4 at 3.49 Å)", "Pd1 and Pd2": "4 Sb at 2.66 Å, 4 Pd at 3.18 Å and 4 Sr at 3.64 Å", "Pd3": "3 Sb (1 at 2.59 and 2 at 2.69 Å), 2 Pt at 2.69 Å and 4 Sr at 3.39 Å", "Pt": "4 Pd at 2.69 Å, 4 Sb at 3.18 Å and 4 Sr at 3.47 Å [distorted cuboctahedron]", "Sb1": "4 Pd at 2.69 Å, 4 Pt at 3.18 Å and 4 Sr at 3.47 Å [distorted cuboctahedron]", "Sb2": "5 Pd (1 at 2.59 and 4 at 2.66 Å) and 4 Sr at 3.49 Å"}, "lowest_mixture_of_other_formulas": [{"formula": "SrPd3Sb2", "space_group": "C2/m", "share_of_atoms": 0.8, "formation_energy_eV_per_atom": -0.769, "structure_is_from": "Alexandria"}, {"formula": "SrPt2", "space_group": "Fd-3m", "share_of_atoms": 0.1, "formation_energy_eV_per_atom": -0.946, "structure_is_from": "the Materials Project"}, {"formula": "SrPtSb", "space_group": "I4_1md", "share_of_atoms": 0.1, "formation_energy_eV_per_atom": -1.09, "structure_is_from": "Alexandria"}], "energy_above_that_mixture_meV_per_atom": 68}, "notes_on_the_results": {"notes": ["No lower state came from starting with parallel spins."]}, "run_times": {"relaxation_and_ground_state": ["The learned potential PET-MAD, first guess at the structure, which DFT may not use (10 atoms): 17 s on 4 vCPUs (AMD EPYC).", "Our DFT code, r²SCAN single point, 5 runs (10 atoms): from 29 s (144 k-points, light settings) to 64 s (384 k-points) on 4 vCPUs (Intel Xeon), summing to 4.0 min.", "Our DFT code, r²SCAN relaxation (10 atoms, 192 k-points, 5 steps): 10 s on 16 vCPUs (AMD EPYC).", "Our DFT code, r²SCAN single point with band energies (10 atoms, 196 k-points, bands at 121 k-points): 10 s on 16 vCPUs (AMD EPYC).", "Our DFT code, r²SCAN single point with density of states (10 atoms, 147 k-points, 1,176-point k-mesh for the density of states): 17 s on 16 vCPUs (Intel Xeon).", "Our DFT code, r²SCAN+SOC single point with density of states (10 atoms, 147 k-points, 1,176-point k-mesh for the density of states): 32 s on 16 vCPUs (AMD EPYC).", "Together these used 36 vCPU-minutes."]}}